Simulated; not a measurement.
{"formula": "MgNb4VO12", "space_group": "P1", "property": "magnetic ground state among collinear orders", "method": {"name": "r²SCAN+U (U = 1 eV on V)", "program": "dft", "known_error": "On oxides and halides with a U in our tests, it told rightly whether a magnet has a net moment or is an antiferromagnet in 158 of 184, missed measured ordered moments by 0.3 μB on average, and gave an order to 10 of 11 that really have none. Its competing phases and elements may have used any of our builds. Put on one zero, their energies agreed within 0.13 meV per atom in nine of ten, but about one magnetic run in fifty ended in another state."}, "notes": ["The moments are spins alone, and a site's is that within a sphere whose radius is about 0.4 of its atom's shortest bond.", "A label such as Nb3 counts that element's sites, in the structure's order.", "In our tests on oxides, the gap in r²SCAN with a U missed measured ones by 0.5 eV on average, and was about as often too wide as too narrow."], "caution": "Some of these results are doubtful; see the notes after them.", "structure": {"cell": {"a": 5.225, "b": 5.56, "c": 7.637, "alpha": 85.09, "beta": 89.98, "gamma": 89.99}, "sites": [["Mg", "1a", 0.0013, 0.0003, 0.0003], ["Nb", "1a", 0.501, 0.0813, 0.7896], ["Nb", "1a", 0.5011, 0.0731, 0.2846], ["Nb", "1a", 0.9976, 0.574, 0.7896], ["Nb", "1a", 0.9985, 0.5818, 0.2924], ["V", "1a", 0.4981, 0.4876, 0.4947], ["O", "1a", 0.0873, 0.627, 0.0557], ["O", "1a", 0.1985, 0.9095, 0.7715], ["O", "1a", 0.2102, 0.317, 0.3602], ["O", "1a", 0.3143, 0.4275, 0.7385], ["O", "1a", 0.3188, 0.7931, 0.3708], ["O", "1a", 0.3619, 0.1081, 0.0562], ["O", "1a", 0.5943, 0.1249, 0.5515], ["O", "1a", 0.6899, 0.4132, 0.2656], ["O", "1a", 0.7197, 0.825, 0.8586], ["O", "1a", 0.818, 0.9309, 0.2348], ["O", "1a", 0.8202, 0.2922, 0.8763], ["O", "1a", 0.8633, 0.6095, 0.5581]], "relaxed_in": "r²SCAN+U (U = 1 eV on V)", "starting_structure": "a calculated one from the Materials Project"}, "values": {"magnetic_order": "antiferromagnetic", "kind_of_order_is_decided_in_this_method": true, "net_moment_μB_per_formula_unit": 0.0, "site_moments_μB": {"Nb3": [0.04, -0.04], "Nb4": [0.03, -0.03], "V": [2.04, -2.04]}, "list_of_orders": [{"order": "the ground state's order (spins opposed in none of the V–V pairs at 5.23 Å, all at 5.56 Å and none at 7.64 Å)", "energy_meV_per_magnetic_atom": -2.8}, {"order": "spins opposed in none of the V–V pairs at 5.23 Å, all at 5.56 Å and all at 7.64 Å", "energy_meV_per_magnetic_atom": -2.7}, {"order": "spins opposed in all of the V–V pairs at 5.23 Å, all at 5.56 Å and none at 7.64 Å", "energy_meV_per_magnetic_atom": -2.6}, {"order": "spins opposed in all of the V–V pairs at 5.23 Å, all at 5.56 Å and all at 7.64 Å", "energy_meV_per_magnetic_atom": -2.5}, {"order": "parallel spins", "energy_meV_per_magnetic_atom": 0}]}, "ground_state": {"method": "r²SCAN+U", "program": "dft", "energy_above_hull_meV_per_atom": 70}, "notes_on_the_results": {"notes": ["By their coarse meshes of k-points, the list's energies can be several meV off.", "Spins are parallel out to 5.23 Å, and opposed in all of the V–V pairs at 5.56 Å and in 2/3 at 7.63 Å. The spins form alternating (010) layers, 5.5 Å apart.", "This is the lowest state found from nine collinear starts. The list's distances and energies, per V, are from rougher runs with fewer k-points, on the structure relaxed from parallel spins. With the full k-points, and relaxed only where that promised a gain, this state lies 2.8 meV per V below parallel spins. Relaxing this order promised next to no gain, so its structure is the one to which the parallel start relaxed. The list leaves out further states, from 0.0 up."]}}